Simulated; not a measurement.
{"formula": "K2Ge(IO3)6", "space_group": "R-3", "property": "point defect", "of": {"defect": "K vacancy"}, "method": {"name": "r²SCAN supercell at one k-point, searched from several starting structures in PBEsol, corrected for its size, and set against HSE06's band edges", "program": "VASP 6.6.1, with our DFT code for the band edges and the permittivity, and pydefect 0.10.1 for the correction"}, "notes": ["Charges from +3 to −1 were calculated, in a supercell of 54 atoms whose images lie 10.0 Å apart. There, at one mean-value k-point, away from Γ, VASP relaxed twelve defect structures with PBEsol, and then, with r²SCAN, the best at each charge that the defect held. A relaxation stops, often at its first step in the second functional, once it is predicted to gain under 4 meV more in the first or 8 meV in the second, and that gain is counted. One that runs out of steps may have up to 50 meV left. The size correction (after Kumagai and Oba) uses a static permittivity of 11.4 to 13.1 by axis.", "The band edges are HSE06's, by our DFT code, 4.5 eV apart. Aligned by the mean electrostatic potential, HSE06's valence-band top lies 0.61 eV below r²SCAN's, and its conduction-band bottom 0.28 eV above r²SCAN's, whose gap is 3.64 eV with the supercell's settings. These values leave out spin–orbit coupling, which narrows the ground state's gap by 0.05 eV. Unless it is said below, a deep level stays put while those edges move, so its depth changes by that edge's shift.", "Only the nearest neighbours are listed, so longer bonds may be left out.", "The remaining notes are on the crystal's structure and ground state.", "The gap in r²SCAN is typically 20 to 30% too narrow, by our tests."], "caution": "Some of these results are doubtful; see the notes after them.", "values": {"stable_charges": null, "transition_levels": null, "formation_energy_with_fermi_level_at_valence_band_top_eV": null, "formation_energy_with_fermi_level_in_mid_gap_eV": null}, "structure": {"cell": {"a": 11.167, "c": 11.394}, "sites": [["K", "6c", 0, 0, 0.3244], ["Ge", "3a", 0, 0, 0], ["I", "18f", 0.0208, 0.4104, 0.7742], ["O", "18f", 0.0532, 0.5716, 0.3611], ["O", "18f", 0.0641, 0.5362, 0.1205], ["O", "18f", 0.0794, 0.1556, 0.1013]], "relaxed_in": "r²SCAN", "starting_structure": "a measured one from the Crystallography Open Database"}, "ground_state": {"method": "r²SCAN", "program": "our DFT code", "energy_above_hull_meV_per_atom": 0, "magnetic_order": "none"}, "notes_on_the_results": {"notes": ["The defect's levels aren't settled, since at a charge of +3 the whole cell rearranged. Started from the same rearrangement, the perfect supercell gains nothing that matters in PBEsol, so the rearrangement is the defect's own, and reaches too far for this cell.", "The study goes on without counting those runs of the defect, so none of the numbers below is settled. That leaves no calculated state at a charge of +3, though one there may be stable. It may lie far lower, so any formation energy below may be far too high, and any charge beyond those that were calculated is a guess. As the Fermi level rises through the gap, the defect's charge goes from +2 to 0, then −1. (+2/0) lies 0.69 eV above the valence-band top and 3.84 eV below the conduction-band bottom. It takes more than one electron at once (negative U), and there the charge +1 lies 0.61 eV higher. (0/−1) lies 0.86 eV above the valence-band top and 3.67 eV below the conduction-band bottom: its hole traps itself on a pair of O that were 2.69 Å apart. That comes from the closed shell's own orbital, counted from the band edge, which avoids the self-interaction that spreads such a carrier. This level moves with that edge, so HSE06's shift is no part of its depth. A missing state could only deepen the acceptor level.", "At a charge of −1, its 9 nearest O (at first 2.76 to 2.99 Å away) move about 0.05 Å outwards. At a charge of +2, with one unpaired electron and 90% of the atoms' spin on two O, one O atom nearby moves 1.1 Å, and then has 1 O at 1.36 Å. At a charge of 0 the defect has the trapped hole. It is shared by two O, which close from 2.69 to 2.31 Å and hold 47% and 44% of its orbital. Another bond of 2.49 Å, between one I and one O, shortens by 0.22 Å.", "Formation energy, not settled: 0.64 eV with the Fermi level in mid-gap (0.68 eV at the valence-band top and −1.62 eV at the conduction-band bottom), with a chemical potential, counted from the element at 0 K, of −3.94 eV for K, in equilibrium with solid GeO₂ from the Materials Project and solid KIO₃ from the Materials Project. By these energies the crystal can't form from I₂ and O₂ at 1000 K and 1 bar (−1.06 eV for I and −1.10 eV for O), so the growth that needs the least of those gases is taken, whether or not it is the best. Where the energy is below zero, the defect would form until it had moved the Fermi level.", "At a charge of 0 the defect can capture an electron from the conduction-band bottom, which frees 3.67 eV. Its luminescence isn't settled, since its levels aren't, so these numbers are only for information. The atoms then move, by 4.5 amu^½ Å in mass-weighted distance, and give 1.51 eV to phonons, so the emission peaks at 2.16 eV. Of that relaxation, 0.36 eV is the correction for the cell's size, mostly for the ions' polarisation beyond it. The motion and its forces are only those within the cell. By the forces that set off that motion, the phonons' mean energy is 47 meV, and so the Huang–Rhys factor is 32. That makes the band 0.63 eV wide at half its height in the cold, and 0.74 eV at 300 K. The two states' parabolas cross 0.77 eV up, which is the classical barrier to capture without light. Any error in HSE06's gap passes into these energies.", "At a charge of +3 at least one starting structure didn't settle, or rearranged the whole cell, and is left out.", "These further numbers aren't settled. A state at a charge of +3 isn't counted, since the whole cell rearranged. If it is counted, then by r²SCAN's own states, at +3, +2, +1 and −1, without the trapped one, (+3/+2) lies 0.16 eV above the valence-band top."], "on_the_method": {"known_error": "This sort of defect wasn't checked systematically, but donors' levels deeper than 0.1 eV were 0.4 eV from measured ones on average, and anion vacancies' 0.6 eV; formation energies were 0.5 eV off for Schottky and Frenkel pairs, nearly all in halides, and a like calculation of neutral oxygen vacancies was 0.8 eV off."}}, "run_times": {"this_property": ["Our DFT code, HSE06 single point with band energies (27 atoms, 3×3×3 k-mesh, bands at 2 k-points): 2.0 min on 16 vCPUs (Intel Xeon).", "Our DFT code, r²SCAN single point with band energies (27 atoms, 54 k-points, bands at 4 k-points): 11 s on 16 vCPUs (Intel Xeon).", "Our DFT code, r²SCAN DFPT Γ-point phonons, permittivity and Born charges with their ground state (27 atoms, 3×3×3 k-mesh, further k-points of its own for the field's response): 81 s on 16 vCPUs (Intel Xeon).", "pydefect, finite-size charge corrections, 21 runs: 1 to 3 s each on 4 vCPUs, summing to 37 s.", "Its runs, timed or not, include those on the perfect crystal, and any on an element, but not those behind its hull of competing phases."]}}